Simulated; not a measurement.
{"what": "Modifying a surface, as before an etch: O replaced by 2 F, on a rearranged form of amorphous HfO₂ with F", "coverage": "3 exchanges in the cell, which is 2.5 per nm²", "series": "The coverage changes, through 1, 2, 3, 4 and 6 in the cell.", "method": "Plane-wave PAW DFT in our DFT code, with a smooth cutoff centred on 570 eV, a Γ-centred 2×2 mesh, a dipole correction, and Gaussian smearing of 0.02 eV, extrapolated to zero. Slabs and gases were relaxed in r²SCAN+rVV10. RPBE, rev-vdW-DF2 and HSE06 are single points on the r²SCAN+rVV10 structures and lattice, and of those only rev-vdW-DF2 has dispersion. The cell keeps the untreated lattice, so a modified layer can be strained. Energies have no zero-point, thermal or spin–orbit terms, and none is a barrier. Each slab's energy had a search for lower electronic states, spin-polarised ones included (a lighter one in HSE06). Each gas is the lowest of a few shapes, in each functional's own lowest spin, which needn't be the measured ground state.", "starting_surface": "Hf₂₈F₈H₆O₅₅, over 119.5 Å². The slab was cut from a glass that the learned potential PET-MAD-S 1.6 quenched from the melt, and that r²SCAN+rVV10 relaxed to zero stress. Its lower part is held, and carries three split water molecules. That potential placed the water, and annealed the slab, and r²SCAN+rVV10 then chose among several forms. The top's F atoms took the places of the hydroxyls from four split water molecules. This is one patch of 1.2 nm² of one glass, whose sites differ from each other and from other patches'. All that, and any count in its name, describes the surface as it was first made. A further search with nothing added, on learned potentials and then in DFT, found a rearranged form, which is the start here. Its energy against the first, in eV a cell, is -0.29 in r²SCAN+rVV10, -0.28 in RPBE and -0.23 in rev-vdW-DF2. Back bonds broken: 5 Hf–F and 4 Hf–O. New ones: 3 Hf–O and 4 Hf–F. A real surface needn't have this form.", "search": "Basin hopping with short anneals, on the learned potentials PET-MAD-XS and PET-MAD-S (1.6), which have no spin, tried 6,030 structures, with the added atoms on the surface, in its bonds and beneath it. From the lowest, 200 more were tried on another learned potential. The lowest from a search that began on the surface as it was first made was a start and a candidate too. The lowest structures at a neighbouring coverage (after a further search) were also tried here, first on a learned potential. The surface's own atoms could move, but none was added or lost beyond the exchange, which fixes only the net composition. A structure didn't count if a molecule had come off, if two like added atoms had bonded, if one lay among the held atoms, or if it stood over 6 Å above the starting top. DFT calculated 19 of them and relaxed 15, with PET-MAD-S choosing the optimiser's steps. The lowest in this cell needn't be the real surface's form, nor one that it can reach.", "known_errors": "This surface's values haven't been checked against measurements. On elemental metals, r²SCAN+rVV10 overbound 14 measured adatoms by a mean 12% of their bonds (0.41 eV), and RPBE erred by 5%. Against nine measured enthalpies of reactions among main-group gases, the bare electronic energies were off by a mean 2% (0.16 eV) in r²SCAN+rVV10, 8% in RPBE, 5% in rev-vdW-DF2 and 2% in HSE06. Against four of tungsten's fluorides, which also lack spin–orbit coupling, r²SCAN+rVV10 overbound by a mean 7% (0.9 eV). Removal energies haven't been checked against measurements, and aren't etch rates. They can jump by several eV between coverages, with how well the hole heals. Of about 1,600 whose remaining atoms another calculation also reached, a fifth were over 10% lower with the rest in its lowest known form. RPBE's removal energies can be far below the others'. In one test each on Si, TiN and HfO₂, relaxing the slabs in RPBE at its own volume raised them by 1, 5 and 19% (up to 0.65 eV), which closed under a fifth of that difference. A second search, twice as hard and from another seed, ended over 0.05 eV a cell above or below the first in 3 of 78 plain overlayers, and in 33 of 76 rebuilt layers. Those 33 differed by a median 3% of the mean reaction energy (0.04 eV), and four by over 10%. On the same structures and one k-point, VASP differed from our DFT code by a mean 0.7% in both 173 reaction energies (0.01 eV) and 100 removal energies (0.03 eV). Lower structures can still have been missed. A rebuilt layer's shift of levels depends on the structure that its search ended in, which all the methods share. In 76 such layers a second search moved it by a mean 22% (0.24 eV) in r²SCAN+rVV10, and by up to 2 eV, with a change of sign. It moved 78 plain overlayers' shifts by a mean 4%, and seven of those by 0.05 to 0.5 eV.", "doubts": ["Some of these results are doubtful; see the notes after them."], "lowest_structure_in_r²SCAN+rVV10": "Back bonds broken in the cell, besides those of the atoms that were exchanged: 5 (2 of them to the starting surface's bridging OH, NHₓ or F). Added atoms that lie beneath a neighbour: 2. New bonds among the surface's own atoms: 2 Hf–F and 3 Hf–O. These changes count from the rearranged start. Of the back bonds of the surface as it was first made it breaks fewer (4), so some may only undo that rearrangement.", "reaction_energies_eV (negative is downhill)": [{"reaction": "O(surface) + 2 HF(g) → 2 F(surface) + H₂O(g)", "mean_from_the_starting_surface": {"r²SCAN+rVV10": -1.69, "RPBE": -1.3, "rev-vdW-DF2": -1.47, "HSE06": -1.43}, "methods_on_its_sign": "they agree", "mean_from_2_to_3_in_the_cell": {"r²SCAN+rVV10": -1.45, "RPBE": -1.17, "rev-vdW-DF2": -1.2, "HSE06": -1.28}}, {"reaction": "O(surface) + F₂(g) → 2 F(surface) + 1/2 O₂(g)", "mean_from_the_starting_surface": {"r²SCAN+rVV10": -4.83, "RPBE": -4.34, "rev-vdW-DF2": -4.47, "HSE06": -4.63}, "methods_on_its_sign": "they agree"}], "taking_off_an_atom": {"about": "The energy to take one atom of the surface into the gas, alone or with ligands from within 5 Å. PET-MAD-S ranked up to 12 unlike atoms that have enough within that reach, mostly with only their own and the nearest others, and DFT relaxed what the easiest of those left behind. That had no further search, so each value is an upper bound on its reaction's energy in this cell. A lone atom was taken from a modified site. Bonds and moves are net changes, since a like atom can drop into the hole. Only these products were tried.", "from_this_surface": [{"leaves_as": "HfF₄(g)", "its_unpaired_electrons_in_r²SCAN+rVV10": 0, "energy_eV": {"r²SCAN+rVV10": 4.06, "RPBE": 1.15, "rev-vdW-DF2": 3.11, "HSE06": 2.75}, "methods_on_the_sign": "they agree", "bonds_cut": {"Hf–O": 1, "Hf–F": 6}, "its_ligands": "It had 4 of its 4 ligands already.", "atoms_tried": 4, "largest_move_of_the_rest_Å": 1.17, "with_the_rest_in_its_lowest_known_form": {"about": "Another calculation reached a lower structure of the remaining atoms, by taking HfF₄ off the surface with O replaced by 2 F (3 in the cell), in another structure of that surface. Getting there from this one may take several hops, which weren't calculated.", "energy_eV": {"r²SCAN+rVV10": 3.88, "RPBE": 1.88, "rev-vdW-DF2": 3.16, "HSE06": 2.83}}}]}, "the_modified_layer": {"about": "All in r²SCAN+rVV10, as means over each group. For the surface's own atoms, two numbers are the values before and after the modification. Bonds are judged by distance. A back bond joins two of the starting surface's atoms, other than H and terminal groups, and counts as broken once it's 25% longer or another atom has gone into it. ICOHP (more negative for a stronger covalent bond, and not a bond energy) and the bond order ICOBI come from our DFT code's own, still provisional projection, and compare only between bonds of the same elements. Bader's charges are left out where their basins are in doubt. Löwdin's depend on the projection, and show only trends. The starting surface already has atoms like the added ones, so which count as added, here and in the structure, goes only by matching their places, and differs from the net change. That also counts any contact that has only slipped across our limit for a bond, with hardly a move.", "added_atoms": [{"atoms": "2 F, bonded to 2 Hf", "height_over_those_Å": 0.78, "Bader_charge_e": -0.77, "Löwdin_charge_e": -0.44, "F–Hf": {"length_Å": 2.131, "range_Å": [2.03, 2.35], "ICOHP_eV": -4.03, "ICOBI": 0.41}}, {"atoms": "2 F, bonded to 1 Hf", "height_over_those_Å": 1.51, "Bader_charge_e": -0.69, "Löwdin_charge_e": -0.41, "F–Hf": {"length_Å": 1.893, "ICOHP_eV": -7.4, "ICOBI": 0.88}}, {"atoms": "1 F, bonded to 2 Hf, with at least one of those over 0.6 Å above it", "height_over_those_Å": 0.21, "Bader_charge_e": -0.79, "Löwdin_charge_e": -0.47, "F–Hf": {"length_Å": 2.12, "ICOHP_eV": -3.98, "ICOBI": 0.39}}, {"atoms": "1 F, bonded to 3 Hf, with at least one of those over 0.6 Å above it", "height_over_those_Å": -0.27, "Bader_charge_e": -0.8, "Löwdin_charge_e": -0.47, "F–Hf": {"length_Å": 2.307, "range_Å": [2.18, 2.48], "ICOHP_eV": -2.49, "ICOBI": 0.25}}], "net_change_in_the_count_of_F_atoms, by_their_bonds_to_atoms_other_than_H": {"F with 1": 1, "F with 2": 4, "F with 3": 1}, "lowest_and_highest_added_atom_over_the_starting_top_Å": [-6.03, -0.63], "mean_distance_to_the_nearest_like_added_atom_Å": {"F": 2.75}, "the_surface's_atoms": [{"atoms": "2 Hf, bonded to 1 F of the added atoms", "rise_Å": 0.01, "Bader_charge_e": [2.72, 2.73], "change_of_Löwdin_charge_e": 0.05, "back_bonds_an_atom": {"before": 6.5, "kept": 5.5, "lost_in_the_exchange": 1.0}, "kept_back_bonds": {"to": "O", "length_Å": [2.126, 2.118], "ICOHP_eV": [-4.73, -4.9], "ICOBI": [0.554, 0.595]}}, {"atoms": "3 Hf, bonded to 2 F of the added atoms", "rise_Å": 0.27, "Bader_charge_e": [2.71, 2.77], "change_of_Löwdin_charge_e": 0.08, "back_bonds_an_atom": {"before": 6.3, "kept": 4.3, "broken": 0.3, "lost_in_the_exchange": 1.7}, "kept_back_bonds": {"to": "F, O", "length_Å": [2.104, 2.111], "ICOHP_eV": [-4.77, -4.78], "ICOBI": [0.583, 0.581]}}, {"atoms": "1 Hf, bonded to 3 F of the added atoms", "rise_Å": 0.52, "Bader_charge_e": [2.78, 2.89], "change_of_Löwdin_charge_e": 0.16, "back_bonds_an_atom": {"before": 5.0, "kept": 3.0, "lost_in_the_exchange": 2.0, "new": {"F": 1.0}}, "kept_back_bonds": {"to": "F, O", "length_Å": [2.153, 2.163], "ICOHP_eV": [-4.04, -3.82], "ICOBI": [0.429, 0.417]}}], "broken_back_bonds_in_the_cell": 5}, "levels_eV": {"about": "The edges are the highest filled and lowest empty levels on the mesh, from the vacuum over the top face. The whole slab's are often states of its untreated back, so the upper half's take only levels with a third or more of their weight above about the starting slab's middle, and can jump by 1 eV or more as a level crosses that share. They are a thin slab's, which may be surface states, and aren't the bulk's ionisation energy or electron affinity.", "edges": {"r²SCAN+rVV10": {"before": {"whole_slab": [-7.67, -3.36], "upper_half": [-7.68, -3.21]}, "after": {"whole_slab": [-8.36, -3.86], "upper_half": [-8.88, -3.62]}}, "HSE06": {"before": {"whole_slab": [-8.42, -2.99], "upper_half": [-9.11, -2.83]}, "after": {"whole_slab": [-9.14, -3.51], "upper_half": [-9.69, -3.27]}}}, "rise_of_the_vacuum_level_over_the_held_atoms'_potential": {"r²SCAN+rVV10": 0.43, "RPBE": 0.41, "rev-vdW-DF2": 0.4, "HSE06": 0.47}}, "other_structures": {"others_that_r²SCAN+rVV10_relaxed_to_within_0.01_to_0.2_eV_a_cell": 3, "some_with_other_sites_or_bonds (which needn't be the next lowest)": [{"r²SCAN+rVV10_energy_above_this_one_eV_a_cell": 0.3, "added_atoms": "3 F bonded to 2 Hf; 2 F bonded to 2 Hf, with at least one of those over 0.6 Å above it; 1 F bonded to 1 Hf. Broken bonds of the surface's own: 5. New ones: 5."}, {"r²SCAN+rVV10_energy_above_this_one_eV_a_cell": 1.24, "added_atoms": "2 F bonded to 1 Hf; 2 F bonded to 2 Hf; 2 F bonded to 3 Hf. Broken bonds of the surface's own: 0."}]}, "structure": {"about": "Relaxed in r²SCAN+rVV10, in Cartesian Å, and without its 25 deepest atoms.", "cell": [[11.045, 0.0, 0.0], [-0.301, 10.819, 0.0], [0.0, 0.0, 32.0]], "added": ["F 5.11 0.61 14.33", "F 0.20 2.67 13.07", "F 7.33 1.15 12.86", "F 6.29 1.86 10.83", "F 3.32 3.05 10.55", "F 2.06 4.44 8.93"], "others": ["F 4.81 5.26 14.89", "F 2.80 4.09 13.22", "F 3.20 6.76 13.11", "Hf 4.59 5.14 13.04", "F 3.16 1.77 12.82", "F 5.27 3.21 12.75", "F 3.24 10.13 12.55", "Hf 5.02 0.99 12.49", "O 6.20 6.09 12.48", "F 5.84 10.09 12.05", "Hf 1.66 2.94 11.88", "O 0.96 8.54 11.86", "O 1.09 5.04 11.69", "O 9.58 6.75 11.63", "Hf 1.99 6.90 11.42", "O 9.61 10.45 11.35", "Hf 7.94 0.06 11.27", "Hf 7.57 6.52 11.21", "O 1.45 1.01 11.14", "F 3.70 5.53 11.07", "O 7.94 8.63 10.90", "Hf 10.19 8.54 10.75", "O 8.39 4.67 10.73", "Hf 2.28 10.12 10.72", "Hf 10.43 5.10 10.61", "O 4.30 0.42 10.55", "O 8.79 1.72 10.33", "O 0.12 3.12 10.24", "O 3.04 8.11 10.22", "Hf 10.75 1.05 10.00", "O 0.46 6.85 9.90", "O 0.44 9.85 9.70", "O 5.77 4.24 9.65", "Hf 7.47 3.17 9.56", "O 6.72 10.45 9.54", "O 6.76 6.84 9.41", "Hf 4.06 3.97 8.80", "O 9.39 8.07 8.80", "Hf 7.37 8.70 8.76", "Hf 5.16 0.31 8.71", "O 10.32 5.02 8.63", "O 2.82 10.17 8.56", "O 1.03 1.52 8.37", "O 4.20 6.12 8.34", "O 10.00 0.20 8.24", "O 6.85 1.81 8.20", "Hf 3.39 7.98 8.18", "O 5.19 9.05 8.17", "O 4.28 2.08 8.06", "O 7.73 4.50 7.96", "Hf 0.52 3.44 7.92", "Hf -0.15 6.86 7.83", "Hf 0.73 10.25 7.70", "Hf 6.21 5.76 7.69", "O 1.47 8.17 7.66", "O 9.74 2.81 7.22", "O 6.89 7.56 6.97", "O 5.05 4.19 6.95", "O 0.98 5.39 6.87", "O 7.66 9.83 6.84", "Hf 8.80 1.01 6.78", "O 5.56 0.26 6.57", "O 10.53 9.07 6.43", "O 9.40 6.45 6.39", "Hf 5.62 2.35 6.36", "O 1.55 3.06 6.13", "O 3.96 7.95 6.12", "Hf 8.72 4.31 6.11", "Hf 5.62 9.17 6.04"]}, "beyond_DFT": {"method": "The RPA is exact exchange and the random-phase approximation's correlation on PBEsol's orbitals, in our DFT code, as single points without spin on the r²SCAN+rVV10 structures, and rSE adds renormalised single excitations. The slabs have one shifted k-point, or 2×2 where that needed a large correction, and 10 Å or more of vacuum, and the response a cutoff of 200 eV, with our DFT code's own corrections for the mesh and that cutoff. A 2×2 mesh moved three such energies by at most 2%, and six with large corrections by 1 to 22% (about 0.02 eV at most). 400 eV moved three on Si(100) by about 1%. These values haven't been checked against measurements.", "k_mesh": "1×1", "reaction": "O(surface) + 2 HF(g) → 2 F(surface) + H₂O(g)", "mean_from_the_starting_surface_eV": {"RPA": -1.41, "RPA+rSE": -1.66}, "doubts": ["rSE may overbind on a metal with an empty d shell: against 13 measured adsorptions on TiO₂ it did so by a mean 29% (0.23 eV), where the plain RPA erred by 8%."]}, "notes_on_the_results": {"doubts": ["An added atom is bonded to a held one, so the slab is thin for this layer."]}, "run_times": ["r²SCAN+rVV10 relaxation of the starting surface in our DFT code, with other functionals' single points, 2 runs (97 atoms): 1,041 to 1,317 s each on 16 vCPUs (AMD EPYC, Intel Xeon 6975P-C).", "r²SCAN+rVV10 relaxations of a gas in our DFT code, with other functionals' single points, 5 runs (2 to 5 atoms): 143 to 1,851 s each on 8 vCPUs (AMD EPYC).", "relaxations with the treatment undone, on the learned potential PET-MAD-S (1.6): 131 s on 16 vCPUs (AMD EPYC).", "HSE06 single points in our DFT code, from r²SCAN+rVV10's states, 2 runs (97 to 100 atoms): 3,167 to 4,969 s each on 32 vCPUs (AMD EPYC, Intel Xeon).", "basin hopping on the learned potentials PET-MAD-XS and PET-MAD-S (1.6), 4 runs (100 atoms): 1,067 to 1,654 s each on 16 vCPUs (AMD EPYC, Intel Xeon).", "random changes to structures, with no calculation: 7 s on 4 vCPUs (AMD EPYC).", "relaxations with a learned potential, and not DFT, 2 runs (100 atoms): 3 to 28 s each on one shared H100.", "r²SCAN+rVV10 relaxations of a coverage's candidates in our DFT code, with other functionals' single points (100 atoms): 7,954 s on 16 vCPUs (Intel Xeon).", "r²SCAN+rVV10 relaxations of the surfaces that products leave behind, in our DFT code, with other functionals' single points (95 atoms): 714 s on 16 vCPUs (AMD EPYC).", "the RPA on PBEsol's orbitals, in our DFT code, 3 runs (3 to 100 atoms): 14 to 65 s each on one H100.", "the RPA on PBEsol's orbitals, in our DFT code (2 atoms): 10 s on one H200."]}